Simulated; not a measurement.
{"molecule": "SbH2Et", "what": "The cross section and rate for the ionisation of ethyldihydridoantimony by electrons, with its polarisability, in the gas", "formula": "C2H7Sb", "ligands": {"Et": "ethyl"}, "about": "Each species is calculated as one molecule in vacuum, in its lowest form found. Molecules are chosen to fill series, and some have never been made.", "series": ["The ions of MH2Et, in the gas", "The ions of SbH2X, in the gas", "The ions of SbH₃₋ₙEtₙ, in the gas"], "method": {"structure": "The lowest form found of the neutral, a singlet, from starts that the learned potential OrbMol-v2 proposed. It was relaxed in ωB97X-D3(BJ), in PySCF.", "cross_section": "The binary-encounter-Bethe (BEB) model of Kim and Rudd (Phys. Rev. A 50, 3954), a formula with no fitted constant, on the binding and kinetic energies of Hartree–Fock orbitals from PySCF 2.15.1. Those are in def2-TZVP. The level with the largest share (93%) of the orbital that ωB97X-D3(BJ)'s ion lacks is moved to ωB97M-V's vertical ionisation energy, as is any that lies above that, and the others keep Hartree–Fock's energies, which are often too deep. The rates depend strongly on those levels, so they're rougher than the peak. It's the total over all the ions that a collision gives, but leaves out excitation followed by autoionisation. Orbitals of like energies are listed together. Atoms beyond Ne have that basis uncontracted, and SBKJC core potentials, after Huo and Kim (Chem. Phys. Lett. 319, 576). Ionisation from those cores is left out.", "on_G₀W₀'s_levels": "The same sum, on ωB97X-D3(BJ)'s orbitals in that basis, with their binding energies from PySCF's G₀W₀ (density-fitted, by analytic continuation), and with no level moved. Each estimates a band of the photoelectron spectrum, without spin–orbit coupling, though beyond about 20 eV a real band often breaks up into satellites. Levels that DFT puts deeper than 40 eV only keep DFT's energies, and are marked so. A level's make-up is Löwdin's, in the free atoms' orbitals.", "dipole_and_polarisability": "ωB97M-V without its VV10 term, in PySCF, with all electrons in x2c-TZVPPall and diffuse functions. The polarisability is the electronic part alone, from the dipole in small static fields."}, "checks_against_measurements": ["On 13 measured peak cross sections of main-group molecules (etchants, CO2 and halides of Si, Ga, Ge and Sn), BEB on Hartree–Fock's levels is off by a mean of 1.54 Å² (20.6%), and it misses the limits that were set beforehand (20% in values, 50% in their differences, and 85% of those with the right sign). Its mean signed error is -9.8%, and its largest is 3.71 Å². Its differences between related molecules are 38% off, and 10 of the 11 that are clearly not zero have the right sign. On those 13, BEB on G₀W₀'s levels is off by 22.7%, and misses the limits too. On 7 more (alcohols, oxides of nitrogen and C2H2), which are too few to judge, the two are off by 12.5% and 20.6%, or 16.1% and 19.5% with a rough value for SiMe4.", "The rates, and the cross sections away from the peak, aren't checked.", "On 240 measured photoelectron bands up to 20 eV, of 50 small closed-shell molecules with no metal (matched in order), G₀W₀ is off by a mean of 0.24 eV (1.6%) and at most 1.0 eV, which passes the limit of 3% that was set beforehand. On 58 measured first bands of closed shells, many with heavy atoms, G₀W₀ is off by a mean of 0.15 eV (1.3%) and at most 0.5 eV, which passes the limit of 3% that was set beforehand. Radicals' aren't checked.", "On 16 measured polarisabilities (of hydrides, halides, three metallocenes and OsO4), ωB97M-V is off by a mean of 0.31 Å³ (3.6%), which passes the limit of 6% that was set beforehand, as do its trends. It had no case like this one, so this counts as unchecked."], "vertical_ionisation_energy_eV": {"ωB97M-V": 8.97, "PBE0-D3(BJ)": 8.9, "r²SCAN-D4": 8.86, "B2GP-PLYP-D3(BJ)": 8.94, "CCSD(T)": 8.99}, "Hartree–Fock_orbitals_[binding_eV,kinetic_eV,electrons]": [[9.1, 14.8, 2, "moved to the ionisation energy"], [11.3, 20.6, 2], [12.3, 14.2, 2], [13.6, 27.3, 2], [14.2, 30.9, 2], [15.5, 25.3, 2], [16.7, 23.6, 2], [19.5, 12.5, 2], [23.1, 30.9, 2], [27.9, 33.7, 2], [305.4, 435.9, 4]], "BEB_cross_section_Å²": {"10 eV": 0.267, "12 eV": 0.865, "15 eV": 2.31, "20 eV": 4.95, "30 eV": 8.47, "50 eV": 10.8, "70 eV": 11.0, "100 eV": 10.4, "200 eV": 7.8, "500 eV": 4.4, "1000 eV": 2.62}, "its_peak": {"eV": 63, "Å²": 11.1}, "BEB_rate_coefficient_for_Maxwellian_electrons_m³_per_s": {"kT = 2 eV": {"value": 4.6e-16, "with_the_methods'_highest_and_lowest_ionisation_energies": [4.5e-16, 4.9e-16]}, "kT = 3 eV": {"value": 3.2e-15, "with_the_methods'_highest_and_lowest_ionisation_energies": [3.2e-15, 3.3e-15]}, "kT = 5 eV": {"value": 1.9e-14, "with_the_methods'_highest_and_lowest_ionisation_energies": [1.9e-14, 1.9e-14]}, "kT = 10 eV": {"value": 8.7e-14, "with_the_methods'_highest_and_lowest_ionisation_energies": [8.7e-14, 8.8e-14]}}, "on_G₀W₀'s_levels": {"G₀W₀_levels_[binding_eV,kinetic_eV,electrons,make-up]": [[9.1, 16.0, 2, "62% Sb 5p"], [10.9, 20.9, 2, "37% C 2p, 29% H 1s"], [11.8, 15.4, 2, "61% H 1s, 33% Sb 5p"], [12.9, 27.0, 2, "49% C 2p, 45% H 1s"], [13.3, 31.1, 2, "73% C 2p, 21% H 1s"], [14.6, 25.7, 2, "61% C 2p, 29% H 1s"], [15.6, 23.8, 2, "63% C 2p, 31% H 1s"], [17.8, 14.7, 2, "43% Sb 5s, 31% H 1s"], [20.5, 29.9, 2, "34% C 2s, 33% H 1s"], [24.3, 34.1, 2, "60% C 2s, 28% H 1s"], [279.5, 435.5, 4, "99% C 1s", "DFT's"]], "BEB_cross_section_Å²": {"10 eV": 0.213, "12 eV": 0.857, "15 eV": 2.53, "20 eV": 5.46, "30 eV": 9.28, "50 eV": 11.7, "70 eV": 11.9, "100 eV": 11.1, "200 eV": 8.34, "500 eV": 4.68, "1000 eV": 2.78}, "its_peak": {"eV": 62, "Å²": 11.9}, "BEB_rate_coefficient_for_Maxwellian_electrons_m³_per_s": {"kT = 2 eV": 4.6e-16, "kT = 3 eV": 3.4e-15, "kT = 5 eV": 2e-14, "kT = 10 eV": 9.5e-14}, "agreement": "Its first level, at 9.11 eV, is 1% above ωB97M-V's vertical ionisation energy without its spin–orbit shift. Its peak is 8% above that on Hartree–Fock's levels, and its rate at kT = 3 eV is 6% above theirs."}, "in_ωB97M-V": {"dipole_moment_D": 0.88, "mean_polarisability_Å³": 10.6}, "atoms_in_ωB97X-D3(BJ)_Å": "Sb 0.000 0.000 0.000; H 0.225 -1.689 0.004; H -1.411 -0.134 -0.946; C -2.154 -1.051 1.983; C -1.070 0.015 1.867; H -1.731 -2.054 1.882; H -2.906 -0.933 1.200; H -2.663 -0.997 2.951; H -1.489 1.019 1.974; H -0.319 -0.097 2.654", "run_times": ["ωB97X-D3(BJ) relaxations of a neutral species, with its vibrations, and its single points in four functionals and with spin–orbit coupling, and its ions at that structure, its Hartree–Fock orbitals and its dipole in small fields, in PySCF (10 atoms): 443 s on 4 vCPUs (AMD EPYC).", "ωB97X-D3(BJ) single points of a neutral and its cation, with the neutral's Hartree–Fock orbitals and G0W0 levels, in PySCF (10 atoms): 31 s on 4 vCPUs (Intel Xeon)."]}